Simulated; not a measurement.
{"formula": "BiGaRuO6", "space_group": "P4_2nm", "property": "relaxed structure and formation energy", "method": {"name": "r²SCAN", "program": "dft", "known_error": "On oxides and halides in our tests, it missed measured formation enthalpies by 0.07 eV per atom and volumes by 1% on average. Its competing phases and elements may have used any of our builds. Put on one zero, their energies agreed within 0.13 meV per atom in nine of ten, but about one magnetic run in fifty ended in another state."}, "notes": ["A learned potential took the relaxation's first steps, and DFT finished it. No distortion of lower symmetry was looked for, except any that an order of spins or orbitals brings, so the crystal may be unstable against one.", "The values with spin–orbit coupling rest on a further run, with no atom moved and the spins started along c. All the others leave it out. In our tests on four compounds of Pb, formation energies lay 0.12 eV per atom below measured enthalpies on average without the coupling, and 0.03 below with it.", "The hull is built from a list of measured and predicted phases of these elements, in the same method. Most of those were relaxed by a learned potential and then loosely by DFT, which in a few left the potential's cell as it was.", "In our tests the cohesive energies of 22 transition metals missed by 0.4 eV per atom on average, and a compound carries its elements' errors in proportion.", "Without spin–orbit coupling, which lowers free atoms of Tl, Pb, Bi and Po, the cohesive energy is too high.", "A label such as O1 counts that element's sites, in the structure's order.", "Our list of phases has no other structure of this formula, so none was compared.", "Its gap is called direct or indirect in the zone of the magnetic cell, which is twice as large as the crystal's primitive cell and folds its bands.", "The magnetic orders were compared without spin–orbit coupling, which is strong on Ru, and can change which is lowest.", "r²SCAN can choose the wrong magnetic order, or give one to a crystal that really has none."], "caution": "Some of these results are doubtful; see the notes after them.", "structure": {"cell": {"a": 4.68, "c": 9.48}, "sites": [["Bi", "2a", 0, 0, 0], ["Ga", "2a", 0, 0, 0.3314], ["Ru", "2a", 0, 0, 0.6664], ["O", "4c", 0.1785, 0.1785, 0.498], ["O", "4c", 0.1974, 0.1974, 0.8185], ["O", "4c", 0.2023, 0.2023, 0.1757]], "relaxed_in": "r²SCAN", "before_relaxation": {"source": "a calculated one from the Alexandria database", "space_group": "P4_2nm", "cell": {"a": 4.783, "c": 9.607}, "sites": [["Bi", "2a", 0, 0, 0], ["Ga", "2a", 0, 0, 0.3308], ["Ru", "2a", 0, 0, 0.6658], ["O", "4c", 0.175, 0.175, 0.4983], ["O", "4c", 0.1974, 0.1974, 0.8126], ["O", "4c", 0.2042, 0.2042, 0.177]]}}, "values": {"formation_energy_eV_per_atom": -1.335, "energy_above_hull_meV_per_atom": 42, "cohesive_energy_eV_per_atom": 4.5, "band_gap_eV": 0.26, "gap_is_direct": false, "least_direct_gap_eV": 0.31, "density_g_per_cm3": 7.61, "volume_Å3_per_atom": 11.53, "magnetic_order": "antiferromagnetic", "kind_of_order_is_decided_in_this_method": true, "net_moment_μB_per_formula_unit": 0.0, "formation_energy_with_spin_orbit_eV_per_atom": -1.282, "band_gap_with_spin_orbit_eV": 0.27, "dimensions_of_bonding": 3, "is_polar": true, "nearest_neighbours_Å": {"Ru–O": 1.95, "Ga–O": 1.97, "Bi–O": 2.13}, "neighbours": {"Bi": "6 O (2 at 2.13, 2 at 2.14 and 2 at 2.16 Å) [BiO₆ octahedron, angles 74 to 104°]", "Ga": "6 O (2 at 1.97, 2 at 1.99 and 2 at 2.01 Å) [GaO₆ octahedron, angles 74 to 101°]", "Ru": "6 O (2 at 1.95, 2 at 1.97 and 2 at 1.99 Å) [RuO₆ octahedron, angles 73 to 101°]", "O1": "1 Ga at 1.97 Å, 1 Ru at 1.99 Å and 1 Bi at 2.13 Å", "O2": "1 Ru at 1.95 Å, 1 Ga at 2.01 Å and 1 Bi at 2.16 Å", "O3": "1 Ru at 1.97 Å, 1 Ga at 1.99 Å and 1 Bi at 2.14 Å"}, "shortest_distances_of_other_pairs_Å": {"Bi–Ga": 3.14, "Bi–Ru": 3.16, "Ga–Ru": 3.18}, "lowest_mixture_of_other_formulas": [{"formula": "BiRuO4", "space_group": "P2_1/c", "share_of_atoms": 0.667, "formation_energy_eV_per_atom": -1.193, "structure_is_from": "Alexandria"}, {"formula": "Ga2O3", "space_group": "C2/m", "share_of_atoms": 0.278, "formation_energy_eV_per_atom": -2.087, "structure_is_from": "the Materials Project"}, {"formula": "O2", "space_group": "C2/m", "share_of_atoms": 0.056, "formation_energy_eV_per_atom": -0.028, "structure_is_from": "the Materials Project"}], "energy_above_that_mixture_meV_per_atom": 42}, "notes_on_the_results": {"notes": ["Through its 6 O, Bi shares edges with 1 Ga and 1 Ru, and corners with 4 Ga and 4 Ru. Through its 6 O, Ga shares edges with 1 Bi and 1 Ru, and corners with 4 Bi and 4 Ru. Through its 6 O, Ru shares edges with 1 Bi and 1 Ga, and corners with 4 Bi and 4 Ga.", "The formation energy is relative to rhombohedral Bi, α-Ga, hcp Ru and O₂ molecules.", "Spin–orbit coupling changes the gap by at most a third, and on average narrows the direct gaps by under a third of the least one, so the bands are taken not to be inverted by it. Its band edges weren't searched for again with spin–orbit coupling, so its gap with that may be too wide.", "Without a U, the gap in r²SCAN of a compound with moments on an open d shell can be several times too narrow."]}, "run_times": {"relaxation_and_ground_state": ["The learned potential PET-MAD, first guess at the structure, which DFT may not use (18 atoms): 15 s on 4 vCPUs (AMD EPYC).", "r²SCAN single point, 4 runs (18 atoms): from 16 s (128 k-points, light settings) to 27 s (150 k-points, spin-polarised, light settings) on 4 vCPUs (AMD EPYC), summing to 85 s.", "r²SCAN single point, 10 runs (spin-polarised): from 11 s (18 atoms, 128 k-points, light settings) to 58 s (36 atoms, 256 k-points) on 16 vCPUs (AMD EPYC), summing to 3.8 min.", "r²SCAN relaxation, 2 runs (spin-polarised): 23 s (18 atoms, 192 k-points, 7 steps) and 36 s (36 atoms, 75 k-points, 5 steps) on 16 vCPUs (AMD EPYC).", "r²SCAN single point with band energies, 4 runs (36 atoms, spin-polarised): from 17 s (32 k-points, bands at 11 k-points) to 55 s (256 k-points, bands at 34 k-points) on 16 vCPUs (AMD EPYC), summing to 2.7 min.", "r²SCAN+SOC single point with band energies (36 atoms, 32 k-points, bands at 11 k-points): 54 s on 16 vCPUs (AMD EPYC).", "Together these used 2.3 vCPU-hours."]}}